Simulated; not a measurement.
{"material": "Imm2 Cu₂GeTe₃(010) on Cmcm ZrSi₂(021)", "family": "joints between two conductors", "design": {"substrate": "ZrSi2", "film": "Cu2GeTe3", "fit": 1}, "method": "One abrupt interface between two stoichiometric slabs in vacuum, at 0 K, with the film strained to the substrate. Indices are on the axes of each space group's standard setting. Each crystal was relaxed beforehand in r²SCAN+rVV10 in VASP. The learned potential PET-MAD ranked its faces and endings, and with D3 chose the arrangement, and but for magnetic metals and some other magnets set the film's thinning and inner displacements and each slab's far face, which DFT holds as they are. r²SCAN+rVV10 in our DFT code (PAW, 480 eV, dipole correction) relaxed up to 6 Å on each side of the interface, and the same atoms of each slab alone, for up to three pairs of endings. The values are those of the pair with the highest work of separation less the cost of its two cuts, which is the potential's less what the bare slabs gain in DFT.", "check_against_measurements": {"summary": "The works were compared with published values for 30 pairs. The 6 pairs of solid elements, whose values rest on estimated surface energies, were 0.27 J/m² off (root mean square), but the 24 of a metal on a carbide, nitride or boride, mostly measured as liquid drops and then raised by 28% (the median by which the solid metals' calculated surface energies exceed their liquids' measured surface tensions), were 1.3 J/m² too high on average, and their differences hardly beat predicting none (1.15 against 1.26 J/m²). The work functions of 41 faces, nearly all of elements, were 0.31 eV off, and 0.11 eV too low on average. Works between other compounds, and the distance, are unchecked. About a fifth of the library was added after this comparison: most of its magnets, ordered alloys and semimetals, every crystal of over 24 atoms, and those with Pr, Nd or a noble gas.", "properties": {"work of separation": {"bar": "missed, with an error in a change of 1.18 J/m², against a bar of 0.45 and 1.44 for predicting no change", "least_change_taken_as_resolved": "1.45 J/m²"}, "contact potential": {"bar": "missed, with an error in a change of 0.41 eV, against a bar of 0.30 and 0.82 for predicting no change", "least_change_taken_as_resolved": "0.45 eV"}}}, "warnings": ["Nothing tests how far the two crystals would react in time, or whether this interface could be grown. Other faces, endings or oxygen contents can give very different values."], "caution": "Some of these results are doubtful; see the notes after them.", "substrate": {"formula": "ZrSi2", "space_group": "Cmcm", "lattice_lengths_A": [3.682, 14.811, 3.664], "face": "(021)", "cells_in_the_ending": 1, "outer_planes_before_relaxing": "Si, Si at 0.3 Å, Zr₂ at 1.2 Å, Si at 2.0 Å", "on_the_relaxed_bare_face": "each element's outermost atom lies at a depth of 0.0 Å for Si and 1.1 Å for Zr", "bare_work_function_eV": 4.89}, "film": {"formula": "Cu2GeTe3", "space_group": "Imm2", "lattice_lengths_A": [4.28, 12.592, 5.886], "face": "(010)", "cells_in_the_ending": 1, "outer_planes_before_relaxing": "CuTe, GeTe at 2.2 Å", "on_the_relaxed_bare_face": "each element's outermost atom lies at a depth of 0.0 Å for Te, 0.7 Å for Cu and 2.2 Å for Ge", "note": "The lattice lengths are the unstrained crystal's, and the bare levels the strained film's.", "bare_work_function_eV": 4.6}, "fit": "6 cells of Cu₂GeTe₃(010) on 5 of ZrSi₂(021), with [100] along [1-12], in 152.1 Å² and 192 atoms; the film is strained by +1.9% and −1.2% in the plane and −0.3% along its normal", "values": {"work_of_separation_J_per_m2": 1.16, "shortest_distance_across_A": 2.26, "contact_potential_eV": -0.29}, "standard_errors": {}, "definitions": {"work_of_separation_J_per_m2": "The energy to part the interface into two relaxed slabs, with the film still strained.", "shortest_distance_across_A": "The shortest distance between an atom of the substrate and one of the film.", "contact_potential_eV": "The film's work function less the substrate's, on the bare faces that join."}, "search": ["the learned potential PET-MAD, with D3's dispersion, relaxed 32 placings, and has a work of separation of 1.27 J/m² for this one", "ZrSi₂ ends, before relaxing and in one cell of its face, in Si, Si at 0.3 Å, Zr₂ at 1.2 Å, Si at 2.0 Å", "Cu₂GeTe₃ ends, before relaxing and in one cell of its face, in CuTe, GeTe at 2.2 Å"], "other_endings": [], "bonding": "shortest distance across 2.26 Å (Cu–Si, the film's atom first); contacts within 1.17 times their covalent radii and 0.7 Å of both atoms' shortest: Cu–Si 5.3 per nm² at 2.26–2.37 Å, Te–Si 5.3 per nm² at 2.45–2.87 Å, Cu–Zr 0.7 per nm² at 2.83 Å, Te–Zr 4.6 per nm² at 2.90–3.17 Å", "structure": {"cell_A": [[-1.841, 8.262, 0.0], [-18.41, 0.0, 0.0], [0.0, 0.0, 38.4]], "symbols": "Si Si Zr Zr Si Si Si Si Zr Zr Si Si Si Si Zr Zr Si Si Si Si Zr Zr Si Si Si Si Zr Zr Si Si Si Si Zr Zr Si Si Si Si Zr Zr Si Si Si Si Zr Zr Si Si Si Si Zr Zr Si Si Si Si Zr Zr Si Si Si Si Zr Zr Si Si Si Si Zr Zr Si Si Si Si Zr Zr Si Si Si Si Zr Zr Si Si Si Si Zr Zr Si Si Si Si Zr Zr Si Si Si Si Zr Zr Si Si Si Si Zr Zr Si Si Si Si Zr Zr Si Si Si Si Zr Zr Si Si Te Cu Ge Te Cu Te Te Cu Ge Te Cu Te Te Cu Ge Te Cu Te Te Cu Ge Te Cu Te Te Cu Ge Te Cu Te Te Cu Ge Te Cu Te Te Cu Ge Te Cu Te Te Cu Ge Te Cu Te Te Cu Ge Te Cu Te Te Cu Ge Te Cu Te Te Cu Ge Te Cu Te Te Cu Ge Te Cu Te", "substrate_atoms": 120, "positions_from_the_learned_potential_A": [[-12.88, 4.93, 7.0], [-12.88, 1.08, 7.47], [-11.04, 6.7, 8.07], [-11.05, 3.14, 8.23], [-11.04, 0.39, 8.94], [-12.89, 5.12, 9.32], [-12.89, 2.92, 10.25], [-11.05, 7.77, 10.67], [-11.05, 5.05, 11.33], [-11.05, 1.44, 11.6], [-12.89, 6.97, 12.27], [-12.89, 3.53, 12.61], [-12.89, 1.34, 13.57], [-11.05, 6.16, 13.91], [-11.05, 3.44, 14.59], [-12.9, 8.08, 14.87], [-12.87, 5.39, 15.54], [-12.87, 1.91, 15.9], [-11.07, 7.95, 16.89], [-11.03, 4.57, 17.18], [-11.02, 1.79, 17.9], [-12.93, 6.46, 18.19], [-12.88, 3.67, 18.59], [-15.12, 8.26, 19.36], [-9.2, 4.93, 7.0], [-9.2, 1.08, 7.47], [-7.36, 6.7, 8.07], [-7.36, 3.14, 8.23], [-7.36, 0.39, 8.94], [-9.2, 5.12, 9.32], [-9.21, 2.92, 10.25], [-7.36, 7.77, 10.67], [-7.36, 5.05, 11.33], [-7.37, 1.44, 11.6], [-9.21, 6.97, 12.27], [-9.21, 3.53, 12.61], [-9.21, 1.34, 13.57], [-7.36, 6.16, 13.91], [-7.37, 3.43, 14.6], [-9.2, 8.08, 14.89], [-9.2, 5.37, 15.51], [-9.22, 1.9, 15.9], [-7.33, 8.07, 16.94], [-7.35, 4.51, 17.22], [-7.43, 1.81, 17.89], [-9.11, 6.45, 18.08], [-9.37, 3.84, 18.83], [-10.79, 8.2, 19.25], [-5.52, 4.93, 7.0], [-5.52, 1.08, 7.47], [-3.68, 6.7, 8.07], [-3.68, 3.14, 8.23], [-3.68, 0.39, 8.94], [-5.52, 5.12, 9.32], [-5.52, 2.92, 10.25], [-3.68, 7.77, 10.67], [-3.68, 5.05, 11.33], [-3.68, 1.44, 11.6], [-5.52, 6.97, 12.27], [-5.52, 3.53, 12.61], [-5.52, 1.34, 13.57], [-3.68, 6.16, 13.91], [-3.68, 3.43, 14.57], [-5.53, 8.08, 14.85], [-5.53, 5.36, 15.53], [-5.53, 1.94, 15.91], [-3.7, 8.0, 16.85], [-3.71, 4.56, 17.13], [-3.62, 1.77, 17.82], [-5.51, 6.44, 18.13], [-5.44, 3.73, 18.6], [-5.57, 0.61, 19.33], [-1.84, 4.93, 7.0], [-1.84, 1.08, 7.47], [-18.41, 6.7, 8.07], [-18.41, 3.14, 8.23], [-18.41, 0.39, 8.94], [-1.84, 5.12, 9.32], [-1.84, 2.92, 10.25], [-18.41, 7.77, 10.67], [-18.41, 5.05, 11.33], [-18.41, 1.44, 11.6], [-1.84, 6.97, 12.27], [-1.84, 3.53, 12.61], [-1.84, 1.34, 13.57], [-18.41, 6.16, 13.91], [-18.41, 3.43, 14.59], [-1.85, 8.08, 14.85], [-1.83, 5.35, 15.5], [-1.82, 1.92, 15.88], [-18.43, 7.99, 16.86], [-18.41, 4.47, 17.21], [-18.45, 1.75, 17.9], [-1.85, 6.43, 18.03], [-1.85, 3.75, 18.67], [-3.56, 8.22, 19.19], [-16.57, 4.93, 7.0], [-16.57, 1.08, 7.47], [-14.73, 6.7, 8.07], [-14.73, 3.14, 8.23], [-14.72, 0.39, 8.94], [-16.57, 5.12, 9.32], [-16.57, 2.92, 10.25], [-14.73, 7.77, 10.67], [-14.73, 5.05, 11.33], [-14.73, 1.44, 11.6], [-16.57, 6.97, 12.27], [-16.57, 3.53, 12.61], [-16.57, 1.34, 13.57], [-14.73, 6.16, 13.91], [-14.72, 3.43, 14.6], [-16.56, 8.09, 14.87], [-16.57, 5.37, 15.51], [-16.59, 1.93, 15.91], [-14.73, 8.03, 16.96], [-14.72, 4.57, 17.18], [-14.72, 1.78, 17.82], [-16.64, 6.43, 18.1], [-16.47, 3.78, 18.64], [-16.49, 0.26, 19.18], [-15.81, 1.58, 31.4], [-2.58, 2.51, 30.69], [-17.03, 1.29, 29.16], [-0.7, 2.98, 29.12], [-2.17, 2.61, 27.06], [-15.66, 1.62, 26.97], [-0.69, 3.02, 25.01], [-17.25, 1.25, 24.96], [-2.2, 2.82, 22.88], [-15.78, 1.47, 22.81], [-16.33, 2.24, 20.37], [-18.75, 6.47, 20.46], [-9.98, 2.95, 31.4], [-15.16, 3.89, 30.69], [-11.2, 2.66, 29.16], [-13.28, 4.36, 29.12], [-14.76, 3.99, 27.06], [-9.83, 2.99, 26.97], [-13.15, 4.3, 25.13], [-11.5, 2.41, 25.15], [-14.51, 3.86, 22.96], [-10.11, 2.88, 23.07], [-10.88, 3.23, 20.54], [-11.06, 0.54, 20.58], [-16.74, 5.71, 31.4], [-3.5, 6.64, 30.69], [-17.95, 5.42, 29.16], [-1.62, 7.11, 29.12], [-3.1, 6.74, 27.06], [-16.58, 5.75, 26.97], [-1.62, 7.16, 24.99], [-18.22, 5.39, 25.04], [-2.79, 7.15, 22.57], [-16.51, 5.57, 23.08], [-16.88, 4.73, 20.68], [-18.88, 2.9, 20.8], [-10.91, 7.08, 31.4], [-16.08, 8.02, 30.69], [-12.12, 6.79, 29.16], [-12.36, 0.22, 29.12], [-15.68, 8.12, 27.06], [-10.75, 7.12, 26.97], [-12.39, 0.08, 24.93], [-12.29, 6.69, 24.96], [-15.43, 8.05, 22.52], [-10.66, 6.9, 22.92], [-10.63, 6.07, 20.35], [-12.93, 4.89, 20.82], [-3.23, 0.2, 31.4], [-8.41, 1.13, 30.69], [-6.29, 8.17, 29.16], [-6.53, 1.6, 29.12], [-8.0, 1.23, 27.06], [-3.08, 0.24, 26.97], [-6.53, 1.71, 25.0], [-6.56, 8.2, 25.02], [-8.01, 1.21, 22.91], [-3.27, 0.39, 22.93], [-3.61, 0.17, 20.42], [-7.39, 6.55, 20.5], [-4.15, 4.33, 31.4], [-9.33, 5.26, 30.69], [-5.37, 4.04, 29.16], [-7.45, 5.73, 29.12], [-8.93, 5.37, 27.06], [-4.0, 4.37, 26.97], [-7.37, 5.8, 25.1], [-5.54, 4.07, 24.95], [-8.55, 5.13, 22.83], [-4.15, 4.73, 22.85], [-5.41, 4.7, 20.65], [-6.95, 2.51, 20.81]], "relaxed_positions_A": [[-12.88, 4.93, 7.0], [-12.88, 1.08, 7.47], [-11.04, 6.7, 8.07], [-11.05, 3.14, 8.23], [-11.04, 0.39, 8.94], [-12.89, 5.12, 9.32], [-12.89, 2.92, 10.25], [-11.05, 7.77, 10.67], [-11.05, 5.05, 11.33], [-11.05, 1.44, 11.6], [-12.89, 6.97, 12.27], [-12.89, 3.53, 12.61], [-12.89, 1.34, 13.57], [-11.05, 6.16, 13.91], [-11.05, 3.45, 14.59], [-12.89, 8.09, 14.88], [-12.88, 5.38, 15.54], [-12.86, 1.91, 15.9], [-11.06, 8.0, 16.91], [-11.02, 4.56, 17.2], [-11.01, 1.78, 17.9], [-12.91, 6.47, 18.18], [-12.88, 3.67, 18.59], [-15.03, 8.26, 19.3], [-9.2, 4.93, 7.0], [-9.2, 1.08, 7.47], [-7.36, 6.7, 8.07], [-7.36, 3.14, 8.23], [-7.36, 0.39, 8.94], [-9.2, 5.12, 9.32], [-9.21, 2.92, 10.25], [-7.36, 7.77, 10.67], [-7.36, 5.05, 11.33], [-7.37, 1.44, 11.6], [-9.21, 6.97, 12.27], [-9.21, 3.53, 12.61], [-9.21, 1.34, 13.57], [-7.36, 6.16, 13.91], [-7.37, 3.43, 14.61], [-9.2, 8.09, 14.89], [-9.2, 5.37, 15.54], [-9.21, 1.92, 15.91], [-7.34, 8.02, 16.91], [-7.37, 4.52, 17.28], [-7.4, 1.81, 17.91], [-9.15, 6.48, 18.12], [-9.33, 3.8, 18.82], [-10.84, 8.33, 19.26], [-5.52, 4.93, 7.0], [-5.52, 1.08, 7.47], [-3.68, 6.7, 8.07], [-3.68, 3.14, 8.23], [-3.68, 0.39, 8.94], [-5.52, 5.12, 9.32], [-5.52, 2.92, 10.25], [-3.68, 7.77, 10.67], [-3.68, 5.05, 11.33], [-3.68, 1.44, 11.6], [-5.52, 6.97, 12.27], [-5.52, 3.53, 12.61], [-5.52, 1.34, 13.57], [-3.68, 6.16, 13.91], [-3.68, 3.42, 14.57], [-5.53, 8.09, 14.86], [-5.53, 5.36, 15.53], [-5.53, 1.91, 15.91], [-3.71, 8.04, 16.87], [-3.7, 4.56, 17.14], [-3.64, 1.78, 17.83], [-5.52, 6.45, 18.12], [-5.42, 3.75, 18.65], [-5.55, 0.49, 19.27], [-1.84, 4.93, 7.0], [-1.84, 1.08, 7.47], [-18.41, 6.7, 8.07], [-18.41, 3.14, 8.23], [-18.41, 0.39, 8.94], [-1.84, 5.12, 9.32], [-1.84, 2.92, 10.25], [-18.41, 7.77, 10.67], [-18.41, 5.05, 11.33], [-18.41, 1.44, 11.6], [-1.84, 6.97, 12.27], [-1.84, 3.53, 12.61], [-1.84, 1.34, 13.57], [-18.41, 6.16, 13.91], [-18.4, 3.43, 14.6], [-1.85, 8.08, 14.87], [-1.83, 5.35, 15.53], [-1.83, 1.93, 15.88], [-18.43, 8.0, 16.89], [-18.41, 4.49, 17.26], [-18.45, 1.76, 17.93], [-1.88, 6.45, 18.08], [-1.9, 3.76, 18.72], [-3.61, 8.29, 19.2], [-16.57, 4.93, 7.0], [-16.57, 1.08, 7.47], [-14.73, 6.7, 8.07], [-14.73, 3.14, 8.23], [-14.72, 0.39, 8.94], [-16.57, 5.12, 9.32], [-16.57, 2.92, 10.25], [-14.73, 7.77, 10.67], [-14.73, 5.05, 11.33], [-14.73, 1.44, 11.6], [-16.57, 6.97, 12.27], [-16.57, 3.53, 12.61], [-16.57, 1.34, 13.57], [-14.73, 6.16, 13.91], [-14.72, 3.43, 14.61], [-16.57, 8.09, 14.88], [-16.58, 5.37, 15.54], [-16.58, 1.91, 15.92], [-14.72, 8.03, 16.94], [-14.72, 4.57, 17.2], [-14.71, 1.76, 17.84], [-16.62, 6.45, 18.11], [-16.46, 3.78, 18.69], [-16.52, 0.28, 19.22], [-15.83, 1.55, 31.48], [-2.59, 2.48, 30.77], [-17.05, 1.26, 29.24], [-0.72, 2.95, 29.19], [-2.19, 2.58, 27.13], [-15.68, 1.59, 27.04], [-0.71, 2.98, 25.08], [-17.28, 1.21, 25.06], [-2.22, 2.81, 22.92], [-15.85, 1.35, 22.9], [-16.3, 2.23, 20.43], [-18.7, 6.49, 20.51], [-10.0, 2.92, 31.48], [-15.17, 3.86, 30.77], [-11.22, 2.63, 29.24], [-13.3, 4.33, 29.19], [-14.77, 3.96, 27.13], [-9.85, 2.96, 27.04], [-13.17, 4.24, 25.2], [-11.47, 2.4, 25.18], [-14.53, 3.74, 23.0], [-10.1, 2.87, 23.1], [-10.86, 3.3, 20.56], [-11.12, 0.62, 20.68], [-16.75, 5.68, 31.48], [-3.51, 6.61, 30.77], [-17.97, 5.39, 29.24], [-1.64, 7.08, 29.19], [-3.11, 6.71, 27.13], [-16.6, 5.72, 27.04], [-1.64, 7.12, 25.07], [-18.25, 5.35, 25.14], [-2.8, 7.14, 22.66], [-16.54, 5.47, 23.19], [-16.87, 4.72, 20.74], [-18.86, 2.93, 20.84], [-10.92, 7.05, 31.48], [-16.09, 7.99, 30.77], [-12.14, 6.76, 29.24], [-12.38, 0.19, 29.19], [-15.69, 8.09, 27.13], [-10.77, 7.09, 27.04], [-12.4, 0.06, 25.03], [-12.33, 6.63, 25.06], [-15.44, 7.95, 22.65], [-10.74, 6.88, 23.02], [-10.82, 6.29, 20.4], [-12.94, 4.89, 20.8], [-3.25, 0.17, 31.48], [-8.42, 1.1, 30.77], [-6.31, 8.14, 29.24], [-6.55, 1.57, 29.19], [-8.02, 1.2, 27.13], [-3.1, 0.21, 27.04], [-6.55, 1.7, 25.08], [-6.58, 8.19, 25.11], [-7.96, 1.19, 22.92], [-3.32, 0.36, 22.99], [-3.64, 0.09, 20.47], [-7.43, 6.52, 20.57], [-4.17, 4.3, 31.48], [-9.34, 5.23, 30.77], [-5.39, 4.01, 29.24], [-7.47, 5.7, 29.19], [-8.94, 5.34, 27.13], [-4.02, 4.34, 27.04], [-7.4, 5.79, 25.18], [-5.57, 4.06, 25.04], [-8.59, 5.16, 22.92], [-4.21, 4.73, 22.94], [-5.35, 4.8, 20.68], [-6.81, 2.52, 20.84]], "largest_force_eV_per_A": 0.047}, "notes_on_the_results": {"warnings": ["The joined cell has rearranged, moving an atom of Cu in Cu₂GeTe₃ by 1.6 Å, and another search could end elsewhere.", "The crystals have begun to react or mix, and the values include that. These atoms have lost at least half of their shortest bonds to their own crystal, and are bonded to the other: 1 Te of Cu₂GeTe₃ (from Ge to Si)."]}, "run_times": ["structure search with the learned potential PET-MAD and D3 (192 atoms): 346 s on 16 vCPUs (AMD EPYC).", "r²SCAN+rVV10 relaxation of a slab in our DFT code, 3 runs (72 to 192 atoms): 64 to 470 s each on 16 vCPUs (AMD EPYC).", "r²SCAN+rVV10 single point of a slab in our DFT code, 3 runs (72 to 192 atoms): 39 to 816 s each on 16 vCPUs (AMD EPYC, Intel Xeon)."]}